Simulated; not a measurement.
{"formula": "CrTiVS4", "space_group": "Cm", "property": "effective masses", "method": {"name": "r²SCAN without spin–orbit coupling or phonons, as the bare bands' conductivity masses, averaged over each edge's carriers at 300 K", "program": "The DFT code and BoltzTraP2 26.3.1", "known_error": "We have no test on magnets, whose masses depend strongly on the functional."}, "notes": ["A carrier's mass is the harmonic mean over directions.", "The distance to the next band is the least at one k-point, among the states within 0.1 eV of the edge.", "The moments are held in their order, which a real crystal may have lost at 300 K. Another order, even of nearly the same energy, can halve or double a heavy mass.", "The remaining notes are on the crystal's structure and ground state.", "r²SCAN can choose the wrong magnetic order, or give one to a crystal that really has none."], "caution": "Some of these results are doubtful; see the notes after them.", "values": {"electron_mass_mₑ": 2.3, "electron_masses_by_direction_mₑ": {"at 3° from c": 1.3, "along b": 2.2, "at 3° from the normal to the bc plane": 13}, "electron_density_of_states_mass_mₑ": 3.4, "effective_density_of_conduction_states_at_300_K_per_cm3": 1.6e+20, "distance_to_the_next_conduction_band_of_its_spin_eV": 0.13, "hole_mass_mₑ": 1.8, "hole_masses_by_direction_mₑ": {"along b": 0.92, "at 13° from c": 2.5, "at 13° from the normal to the bc plane": 4.2}, "hole_density_of_states_mass_mₑ": 2.9, "effective_density_of_valence_states_at_300_K_per_cm3": 1.2e+20, "distance_to_the_next_valence_band_of_its_spin_eV": 0.26}, "structure": {"cell": {"a": 12.808, "b": 3.474, "c": 6.031, "beta": 117.1}, "sites": [["Cr", "2a", 0, 0, 0], ["Ti", "2a", 0.4828, 0, 0.4402], ["V", "2a", 0.7367, 0, 0.7228], ["S", "2a", 0.1089, 0, 0.7526], ["S", "2a", 0.3775, 0, 0.7042], ["S", "2a", 0.6203, 0, 0.2635], ["S", "2a", 0.8637, 0, 0.1682]], "relaxed_in": "r²SCAN", "starting_structure": "a calculated one from the Open Quantum Materials Database"}, "ground_state": {"method": "r²SCAN", "program": "dft", "energy_above_hull_meV_per_atom": 32, "magnetic_order": "antiferromagnetic"}, "notes_on_the_results": {"notes": ["The gap of these bands, 0.15 eV, is well under HSE06's, 1.31, but HSE06 can overstate the gaps of such compounds, so either may be the nearer.", "The real crystal may be a metal, without these band edges.", "The magnetic cell is twice as large as the crystal's primitive cell. That folds the bands, so the next band can be the same one, brought from another wavevector.", "The remaining notes are on the crystal's structure and ground state.", "Calculated moments can open a gap as narrow as this crystal's in one that is really a metal, as r²SCAN's do in TaSe₂, though a real gap may also be wider."]}, "run_times": {"this_property": ["r²SCAN single point with band energies, 6 runs (14 atoms, 162 k-points, spin-polarised): from 18 s (bands at 1 k-point) to 79 s (bands at 320 k-points) on 16 vCPUs (AMD EPYC), summing to 5.6 min.", "BoltzTraP2, band interpolation and Boltzmann transport (14 atoms, 10 bands, 583 irreducible k-points): 8 s on 4 vCPUs (Intel Xeon).", "Together these used 90 vCPU-minutes."]}}